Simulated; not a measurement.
{"formula": "Sr3Pd4Sb4", "space_group": "Pmmm", "property": "orbital make-up of the electronic states", "method": {"name": "r²SCAN+rVV10, with Löwdin's projections of the states", "program": "our DFT code", "known_error": "In our tests on 61 crystals, our DFT code and VASP agreed within 0.05 eV on a centre and 1 point on a share nine times in ten, but another choice of orbitals often changes a share by 10 to 60% of itself, and typically moves a centre by 0.1 eV, or by 0.3 for an early metal's d and 0.7 for a metal's p."}, "notes": ["Our DFT code projects the states on free atoms' orbitals, made orthogonal by Löwdin's method, and our own script averages over energy, so counts and shares are approximate.", "A shell's centre is the mean energy of the middle 80% of its filled states, over all its element's atoms, and its marks are the means around their 10% and 90% points. Its count includes its share of the bonds, so a formally empty shell has one too.", "Energies are from the Fermi level, and states are counted down to −12 eV, or −17 for Sb 5s and Sb 5p. A shell may have gaps between its marks, so its centre is a mean and needn't be a level. Weight in a distant band can pull a mark far out, and the centre too.", "Densities of states are of both spins, and are converged to about 5%, except beside narrow peaks and in dips. Those at the Fermi level are averaged over about 0.1 eV, so beside a steep edge they take in its tail.", "The rest of the states lies in shells that aren't named, such as most elements' outer s, or in no orbital, as between the atoms. Most metals' empty p shells aren't projected on, so their neighbours' counts and shares take in part of that weight.", "The empty d shell of Sr is projected on for the shares, and not for the counts.", "The d shell of Sr is wide enough to take in part of the neighbours' states, so its weight at the Fermi level can be too high.", "These states are calculated without spin–orbit coupling, which would split Sb 5p."], "caution": "The crystal's structure or ground state is in some doubt; see the notes after the results.", "structure": {"cell": {"a": 4.462, "b": 4.602, "c": 13.437}, "sites": [["Sr", "1a", 0, 0, 0], ["Sr", "2r", 0, 0.5, 0.3029], ["Pd", "1c", 0, 0, 0.5], ["Pd", "1h", 0.5, 0.5, 0.5], ["Pd", "2s", 0.5, 0, 0.1918], ["Sb", "2s", 0.5, 0, 0.3859], ["Sb", "2t", 0.5, 0.5, 0.107]], "relaxed_in": "r²SCAN+rVV10", "starting_structure": "a calculated one from the Open Quantum Materials Database"}, "values": {"filled_shells": {"Pd 4d": {"electrons_per_atom": 9.5, "centre_eV": -2.91, "lower_mark_eV": -4.4, "upper_mark_eV": -1.5}, "Sb 5s": {"electrons_per_atom": 1.6, "centre_eV": -9.69, "lower_mark_eV": -11.0, "upper_mark_eV": -5.0}, "Sb 5p": {"electrons_per_atom": 3.9, "centre_eV": -2.93, "lower_mark_eV": -5.2, "upper_mark_eV": -0.6}}, "states_at_the_fermi_level_per_eV_per_atom": 0.29, "mean_states_per_eV_per_atom_in_ranges_from_the_fermi_level": {"−1.5 to 0 eV": 0.56, "−0.3 to 0 eV": 0.32, "0 to 0.3 eV": 0.26, "0 to 1.5 eV": 0.3}, "shares_at_the_fermi_level_percent": {"Sb 5p": 48, "Sr 4d": 21, "Pd 4d": 21, "Sb 5s": 3, "the rest": 7}, "states_at_the_fermi_level_per_eV_per_atom_of_its_element": {"Sr 4d": 0.22, "Pd 4d": 0.17, "Sb 5s": 0.022, "Sb 5p": 0.37}}, "ground_state": {"method": "r²SCAN+rVV10", "program": "our DFT code", "energy_above_hull_meV_per_atom": 10, "magnetic_order": "none"}, "notes_on_the_results": {"notes": ["Within 1.5 eV of the Fermi level the density of states, per eV and atom and averaged over about 0.1 eV, is highest (0.73) at −0.55 eV. Within 1.5 eV of the Fermi level it is lowest (0.20) at +0.55 eV.", "The remaining notes are on the crystal's structure and ground state.", "The crystal lies 10 meV per atom above another structure of this formula, one from Alexandria in space group Immm."]}, "run_times": {"this_property": ["Our DFT code, r²SCAN+rVV10 single point with density of states, 2 runs (11 atoms, 192 k-points, 1,050-point k-mesh for the density of states): 46 to 54 s each on 16 vCPUs (Intel Xeon).", "Of these, the runs added for the analysis of the shells (methods run: r²SCAN+rVV10) used 14 vCPU-minutes.", "Of these, the runs added for the analysis of the Fermi level (methods run: r²SCAN+rVV10) used 12 vCPU-minutes.", "A calculation may also rest on runs that weren't added for it."]}}